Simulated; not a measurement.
{"formula": "InAlAs2", "space_group": "R3m", "property": "point defect", "of": {"defect": "C on As's site", "site": ["As", "3a", 0, 0, 0.6186]}, "method": {"name": "r²SCAN+rVV10 supercell at one k-point, searched from several starting structures in PBEsol, corrected for its size, and set against HSE06's band edges", "program": "VASP 6.6.1, with our DFT code for the band edges and the permittivity, and pydefect 0.10.1 for the correction", "known_error": "Twenty-four acceptors' levels were 0.26 eV from measured ones on average, and mostly too deep; formation energies were 0.5 eV off for Schottky and Frenkel pairs, nearly all in halides, and a like calculation of neutral oxygen vacancies was 0.8 eV off."}, "notes": ["Only the nearest neighbours are listed, so longer bonds may be left out."], "caution": "The crystal's structure or ground state is in some doubt; see the notes after the results.", "structure": {"cell": {"a": 4.149, "c": 20.368}, "sites": [["In", "3a", 0, 0, 0], ["Al", "3a", 0, 0, 0.4989], ["As", "3a", 0, 0, 0.1293], ["As", "3a", 0, 0, 0.6186]], "relaxed_in": "r²SCAN+rVV10", "starting_structure": "a guess, made by putting other elements into another crystal's structure, and relaxing or resizing it with learned potentials"}, "values": {"host_band_gap_eV": 1.38, "stable_charges": [0, -1], "transition_levels": [{"charges": "0/-1", "above_valence_band_eV": 0.04, "below_conduction_band_eV": 1.34, "kind": "shallow acceptor"}], "formation_energy_with_fermi_level_at_valence_band_top_eV": {"0": 2.17, "-1": 2.21}, "formation_energy_with_fermi_level_in_mid_gap_eV": 1.52, "growth_for_these_energies": {"favours_the_defect": "most", "chemical_potentials_from_elements_at_0_K_eV": {"C": 0.0, "As": -0.72}, "in_equilibrium_with": ["the phases into which the crystal would decompose, in its place", "elemental C", "elemental In", "solid AlAs from the Materials Project"]}}, "ground_state": {"method": "r²SCAN+rVV10", "program": "our DFT code", "energy_above_hull_meV_per_atom": 25, "magnetic_order": "none"}, "notes_on_the_results": {"notes": ["Charges from +1 to −1 were calculated, in a supercell of 48 atoms whose images lie 11.0 Å apart. There, at one mean-value k-point, away from Γ, VASP relaxed seven defect structures with PBEsol, and then, with r²SCAN+rVV10, the best at each charge that the defect held. A relaxation stops, often at its first step in the second functional, once it is predicted to gain under 4 meV more in the first or 8 meV in the second, and that gain is counted. One that runs out of steps may have up to 50 meV left. The size correction (after Kumagai and Oba) uses a static permittivity of 12.2. Of two sites it is on the one that is lowest at a charge of −1, by 0.13 eV in PBEsol. Its other charges were started only there, and on another site its levels may differ.", "Aligned by the mean electrostatic potential, HSE06's valence-band top lies 0.18 eV below r²SCAN+rVV10's, and its conduction-band bottom 0.11 eV above r²SCAN+rVV10's, whose gap is 1.10 eV with the supercell's settings. Unless it is said below, a deep level stays put while those edges move, so its depth changes by that edge's shift.", "The level (0/−1) is shallow: no deeper state of its hole was found by a search that began in PBEsol, and a hydrogen-like model with a calculated band mass of 0.42 free-electron masses binds it by roughly 0.039 eV.", "At a charge of −1, it has 1 Al at 1.97 Å and 3 In at 2.22 Å, where As had 1 Al at 2.44 Å and 3 In at 2.59 Å.", "These energies put the crystal 24 meV per atom above its competing phases of other formulas, which is within the functional's error, so it is taken as level with them, which narrows the chemical potentials' range or fixes them.", "The remaining notes are on the crystal's structure and ground state.", "The crystal lies 25 meV per atom above another structure of this formula, one from Alexandria in space group I-42d.", "At its size, the gap in r²SCAN+rVV10 is typically 20 to 40% too narrow, by our tests, and can be under half the real one."]}, "run_times": {"this_property": ["Our DFT code, r²SCAN single point, 2 runs (4 atoms): 5 s (108 k-points) and 5 s (392 k-points) on 4 vCPUs (AMD EPYC).", "Our DFT code, r²SCAN single point with band energies, 3 runs (4 atoms): from 5 s (108 k-points, bands at 68 k-points) to 6 s (196 k-points, bands at 4 k-points) on 4 vCPUs (AMD EPYC), summing to 17 s.", "Our DFT code, HSE06 single point with band energies (4 atoms, 196 k-points, bands at 1 k-point): 26 s on 16 vCPUs (AMD EPYC).", "Our DFT code, r²SCAN DFPT Γ-point phonons, permittivity and Born charges with their ground state (4 atoms, 256 k-points, 1,372-point k-mesh for the density and further k-points of its own for the field's response): 38 s on 16 vCPUs (AMD EPYC).", "pydefect, finite-size charge corrections, 6 runs: 2 s each on 4 vCPUs (Intel Xeon), summing to 12 s.", "Its runs, timed or not, include those on the perfect crystal, and any on an element, but not those behind its hull of competing phases."]}}